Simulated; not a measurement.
{"formula": "MnAu2Zn", "space_group": "Fm-3m", "property": "magnetic moments under pressure", "method": {"name": "r²SCAN, from cells of slightly less and more volume with the shape and atoms relaxed, at 0 K", "program": "dft", "known_error": "In our tests of r²SCAN on three strongly magnetic metals, the net moment's fall with pressure was within 12% of the measured one in two of them, but three times too small in YFe₂, and in 29 crystals whose d ln m/d ln V was 1 or more, another meta-GGA found no magnetic order in half, and typically differed by a factor of two in the rest."}, "notes": ["The values leave out spin–orbit coupling.", "The remaining notes are on the crystal's structure and ground state.", "r²SCAN can give a metal moments that are too large, or that the real one lacks, and can choose the wrong order."], "structure": {"cell": {"a": 6.353}, "sites": [["Mn", "4a", 0, 0, 0], ["Au", "8c", 0.25, 0.25, 0.25], ["Zn", "4b", 0.5, 0.5, 0.5]], "relaxed_in": "r²SCAN", "starting_structure": "a calculated one from the Alexandria database"}, "values": {"log_moment_slope_with_log_volume": 0.34, "hydrostatic_bulk_modulus_GPa": 125}, "ground_state": {"method": "r²SCAN", "program": "dft", "energy_above_hull_meV_per_atom": 9, "magnetic_order": "ferromagnetic"}, "notes_on_the_results": {"notes": ["With 2% less and more volume (steps of 0.02 in ln V), and the shape and atoms relaxed, in the same magnetic order, the pressure changes by +2.63 and −2.35 GPa, which is a bulk modulus of 125 GPa.", "The integral of the spin density's size, which is 1.16 μB per atom, changes by −0.70% when squeezed and by +0.68% when stretched, so d ln m/d ln V is 0.34. The net moment changes by −0.037 and +0.039 μB per formula unit."]}, "run_times": {"this_property": ["r²SCAN relaxation in a fixed cell, 3 runs (4 atoms, 15×15×15 k-mesh, spin-polarised, 1 step): 5 to 7 s each on 16 vCPUs (AMD EPYC), summing to 19 s."]}}